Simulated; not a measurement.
{"material": "amorphous SiO₂/largely crystalline HfO₂ with an oxide layer of 75% Ra and 25% Ta", "family": "dipole layers between amorphous silica and largely crystalline hafnia", "design": {"dopant": "Ra", "codopant": "Ta", "share": 25}, "added_cations_1e14_per_cm2": {"Ra": 5.44, "Ta": 1.81}, "method": "Learned potentials made this structure. NEP89 quenched the two films, and PET-MAD relaxed them, and then, with every mass set to 25 u, melted the middle of the stack at 5000 K, held it at 3200 K for 4.5 ps, cooled it to 1400 K in 9 ps and then to 100 K, and relaxed it. r²SCAN at 500 eV (PAW, Γ point, dipole correction) then relaxed it for up to 12 steps, towards 0.12 eV/Å. Atoms tagged 0 stayed where the potentials put them, and those tagged 2 moved as one body. The undoped stacks' and crystalline oxides' values were calculated beforehand in the DFT code, with the same PAW files. A threshold shift is the vacuum step of a blank, which is the same stack with a layer of HfO₂, less this stack's.", "check_against_measurements": "This method missed its check: for six elements, differences between mean shifts were 0.32 V off, where 0.25 was allowed and predicting no change gives 0.44. That supports a large change's direction, and not its size. The other quantities are unchecked. No measured shift was compared for Ra.", "limits": "There is no silicon channel, gate metal or fixed charge, and the layer was put at the interface by hand. The potentials have no explicit long-range electrostatics. PET-MAD's energies favour large dipoles more than r²SCAN's do, so it probably exaggerates differences between layers. The slab's free faces can set its gap. The melt's height is fixed by an assumed volume for each oxide, which the added thickness mostly repeats.", "note": "This is one small glass. Its step scatters from glass to glass by 0.6 to 1.2 V, depending on the layer, so only the mean of many is a prediction. A state's shares are as the DFT code divides it among the atoms, and another division would give other shares.", "zero_of_the_shifts": "The blank only adds HfO₂ to HfO₂, which should shift nothing, yet its vacuum step lies 0.26 ± 0.05 V from that of the stack with no layer, for an unknown cause. So the zero of these shifts is unsure by about that much, and those from the blank were mostly more negative than the measured ones.", "threshold_shift_of_all_cells_V": {"mean": -0.951, "standard_error": 0.089, "cells": 128, "mean_from_the_stack_with_no_layer": -0.686}, "r2SCAN": {"vacuum_step_hafnia_less_silica_eV": -1.234, "slab_gap_eV": 3.993, "highest_filled_state_shares": {"Si": 0.0, "O": 0.94, "Hf": 0.05, "Ta": 0.0, "Ra": 0.0}, "lowest_empty_state_shares": {"Si": 0.0, "O": 0.39, "Hf": 0.6, "Ta": 0.0, "Ra": 0.0}, "threshold_shift_V": -0.698, "largest_force_left_eV_per_angstrom": 0.032, "dopants": {"Ra": {"effective_coordination_number": 6.22, "oxygen_bond_angstrom": 2.837, "share_of_its_oxygens_on_Si": 0.33, "share_of_its_oxygens_on_Hf": 0.67}, "Ta": {"effective_coordination_number": 3.79, "oxygen_bond_angstrom": 1.846, "share_of_its_oxygens_on_Si": 0.38, "share_of_its_oxygens_on_Hf": 0.12}}, "Si_O_Si_bridges": 43, "oxygens_on_one_Si": 10, "O_O_bonds": 0}, "structure_from_the_learned_potentials": {"cell_angstrom": [10.5, 10.5, 30.0], "elements": "Si O O O O Si Si O O O Si O Si O O Si Si O Si Si O O O O O O O Si O O Si O O O O O O O Si O Si Si O O Si O Si O O O O Si O O O O Si O O O Si O O Si O O Si O O Si Si Si O Hf Hf O O O O O O O O Hf O Hf O O O O O Hf O Hf O Hf O O O O O Hf Hf O O Hf Hf O O O O O Hf Hf O O O O Hf Hf O O O O Hf Hf O O O O Hf Hf O O Hf Hf O Hf Hf O O O Hf O O O O Ta O O Ra O O Ra O O Ra Ra Ta Ra Ra O O", "tags": "0000010110110111001010101011001011000011011001010110110111100001101001002212221211111122212121211221211122121112221111221221121112222221122122111111111111111111111", "positions_angstrom": [[2.89, 8.423, 5.82], [7.888, 6.806, 6.168], [8.286, 2.009, 7.146], [9.665, 8.575, 5.672], [4.387, 8.602, 5.245], [9.054, 5.069, 9.868], [6.776, 9.222, 8.702], [4.04, 3.006, 9.912], [0.216, 4.186, 18.996], [8.072, 8.752, 7.838], [1.479, 9.023, 11.228], [3.735, 6.836, 12.087], [1.938, 3.24, 6.887], [7.254, 10.422, 9.726], [2.908, 4.446, 18.518], [9.519, 7.366, 12.048], [1.843, 8.073, 8.361], [3.144, 2.26, 6.407], [6.65, 4.983, 11.757], [1.388, 6.0, 6.362], [6.37, 2.144, 10.522], [4.971, 0.527, 5.655], [2.861, 9.269, 12.097], [1.742, 9.541, 5.463], [9.956, 3.744, 9.78], [8.966, 5.626, 8.356], [0.521, 7.982, 12.155], [1.536, 3.735, 18.028], [0.643, 9.047, 7.82], [0.4, 2.81, 6.583], [10.363, 2.169, 10.017], [2.182, 4.626, 6.124], [5.578, 8.823, 12.126], [9.625, 6.184, 10.933], [7.006, 9.18, 5.41], [5.868, 2.868, 6.099], [1.496, 6.551, 7.893], [10.315, 5.756, 6.064], [4.084, 8.329, 12.606], [6.44, 8.037, 9.793], [8.16, 8.385, 6.243], [7.541, 1.074, 10.826], [8.337, 8.467, 11.683], [10.125, 0.452, 6.192], [8.85, 5.644, 6.733], [1.372, 2.369, 10.659], [0.329, 9.528, 6.282], [1.996, 8.192, 9.934], [4.987, 1.571, 8.158], [7.64, 4.655, 10.549], [1.198, 3.766, 16.481], [9.874, 1.693, 7.164], [0.657, 10.343, 11.151], [6.789, 6.549, 12.078], [2.157, 7.042, 5.385], [7.043, 4.08, 13.064], [6.773, 8.012, 11.385], [2.528, 4.701, 11.031], [9.206, 6.86, 13.59], [5.635, 9.435, 7.575], [4.702, 1.822, 6.566], [6.578, 3.609, 8.461], [3.113, 8.473, 7.437], [3.698, 5.2, 12.102], [1.482, 0.853, 20.967], [1.97, 3.516, 8.472], [2.479, 3.414, 10.009], [10.328, 1.296, 8.649], [8.047, 4.34, 6.269], [5.479, 2.647, 9.266], [7.188, 3.207, 6.991], [5.518, 9.542, 5.961], [3.522, 2.119, 22.928], [0.021, 0.649, 24.321], [2.829, 8.343, 15.722], [7.017, 2.119, 22.932], [5.266, 4.606, 24.698], [5.272, 7.047, 24.748], [5.318, 8.723, 21.154], [5.273, 9.856, 24.694], [9.287, 10.446, 16.279], [6.766, 3.196, 19.109], [8.694, 8.818, 20.928], [2.701, 0.57, 17.577], [3.925, 2.623, 20.396], [0.16, 5.249, 20.8], [0.018, 4.647, 22.74], [0.016, 7.37, 22.935], [0.026, 9.898, 22.736], [1.701, 10.307, 15.957], [1.774, 9.853, 24.692], [3.494, 0.68, 21.11], [3.518, 4.647, 22.742], [3.377, 4.543, 20.526], [0.019, 2.121, 22.934], [7.212, 4.713, 20.299], [1.79, 8.688, 21.135], [3.519, 7.368, 22.938], [8.767, 4.606, 24.696], [8.853, 6.109, 20.64], [7.023, 7.366, 22.929], [0.191, 2.211, 20.276], [8.368, 7.378, 19.07], [1.94, 6.018, 20.576], [1.773, 1.795, 24.744], [3.522, 0.649, 24.319], [5.38, 1.796, 19.049], [8.765, 7.051, 24.755], [6.767, 8.454, 18.963], [3.186, 6.578, 16.367], [9.073, 3.458, 21.0], [3.525, 9.893, 22.737], [7.02, 5.9, 24.325], [8.768, 3.236, 23.223], [5.252, 5.21, 20.511], [3.764, 0.102, 19.274], [3.869, 9.363, 17.055], [6.756, 0.453, 18.668], [7.018, 0.651, 24.323], [8.769, 8.486, 23.22], [5.586, 0.922, 20.978], [1.767, 4.603, 24.696], [8.773, 9.859, 24.688], [7.408, 5.697, 18.6], [0.01, 9.141, 17.024], [1.768, 8.484, 23.22], [0.815, 7.896, 15.653], [4.247, 1.9, 17.353], [1.207, 9.973, 18.503], [5.267, 1.799, 24.75], [5.268, 3.238, 23.223], [5.272, 8.484, 23.221], [1.763, 7.045, 24.75], [7.02, 9.896, 22.74], [0.014, 5.899, 24.326], [6.833, 9.834, 20.515], [1.566, 3.545, 21.171], [1.77, 3.237, 23.22], [3.516, 5.898, 24.328], [3.462, 4.69, 13.597], [8.767, 1.799, 24.75], [7.02, 4.644, 22.741], [0.188, 9.573, 20.387], [9.527, 0.736, 19.822], [8.736, 7.701, 16.834], [10.237, 8.124, 18.881], [1.447, 2.135, 18.495], [8.336, 6.58, 15.338], [9.072, 1.633, 10.885], [5.113, 4.71, 11.449], [3.716, 7.761, 19.348], [6.8, 1.994, 15.256], [9.327, 2.472, 14.094], [1.06, 5.287, 14.511], [8.762, 4.884, 15.732], [6.553, 6.732, 15.26], [4.851, 4.672, 16.092], [6.459, 9.642, 16.36], [7.583, 2.36, 13.678], [8.837, 2.473, 17.202], [0.262, 0.322, 13.71], [7.331, 0.868, 12.468], [4.086, 8.478, 14.203]]}, "structure_after_r2SCAN": {"cell_angstrom": [10.5, 10.5, 30.0], "elements": "Si O O O O Si Si O O O Si O Si O O Si Si O Si Si O O O O O O O Si O O Si O O O O O O O Si O Si Si O O Si O Si O O O O Si O O O O Si O O O Si O O Si O O Si O O Si Si Si O Hf Hf O O O O O O O O Hf O Hf O O O O O Hf O Hf O Hf O O O O O Hf Hf O O Hf Hf O O O O O Hf Hf O O O O Hf Hf O O O O Hf Hf O O O O Hf Hf O O Hf Hf O Hf Hf O O O Hf O O O O Ta O O Ra O O Ra O O Ra Ra Ta Ra Ra O O", "tags": "0000010110110111001010101011001011000011011001010110110111100001101001002212221211111122212121211221211122121112221111221221121112222221122122111111111111111111111", "positions_angstrom": [[2.89, 8.423, 5.82], [7.888, 6.806, 6.168], [8.286, 2.009, 7.146], [9.665, 8.575, 5.672], [4.387, 8.602, 5.245], [9.097, 5.072, 9.867], [6.776, 9.222, 8.702], [4.022, 2.949, 9.927], [0.333, 4.014, 18.771], [8.072, 8.752, 7.838], [1.446, 9.103, 11.165], [3.724, 6.904, 11.894], [1.938, 3.24, 6.887], [7.242, 10.417, 9.712], [3.017, 4.27, 18.32], [9.514, 7.4, 11.99], [1.843, 8.073, 8.361], [3.144, 2.26, 6.407], [6.63, 5.023, 11.714], [1.388, 6.0, 6.362], [6.366, 2.129, 10.52], [4.971, 0.527, 5.655], [2.818, 9.343, 12.059], [1.742, 9.541, 5.463], [9.966, 3.724, 9.778], [8.966, 5.626, 8.356], [0.466, 8.118, 12.111], [1.654, 3.543, 17.821], [0.643, 9.047, 7.82], [0.4, 2.81, 6.583], [10.376, 2.134, 10.04], [2.182, 4.626, 6.124], [5.536, 8.905, 11.939], [9.69, 6.23, 10.866], [7.006, 9.18, 5.41], [5.868, 2.868, 6.099], [1.496, 6.551, 7.893], [10.315, 5.756, 6.064], [4.071, 8.376, 12.468], [6.444, 7.992, 9.723], [8.16, 8.385, 6.243], [7.534, 1.049, 10.829], [8.308, 8.464, 11.606], [10.125, 0.452, 6.192], [8.85, 5.644, 6.733], [1.376, 2.401, 10.688], [0.329, 9.528, 6.282], [1.99, 8.21, 9.924], [4.987, 1.571, 8.158], [7.686, 4.694, 10.56], [1.377, 3.558, 16.264], [9.874, 1.693, 7.164], [0.653, 10.432, 10.982], [6.721, 6.589, 12.075], [2.157, 7.042, 5.385], [6.948, 4.098, 13.019], [6.745, 8.017, 11.321], [2.527, 4.777, 10.888], [9.197, 6.809, 13.482], [5.635, 9.435, 7.575], [4.702, 1.822, 6.566], [6.578, 3.609, 8.461], [3.113, 8.473, 7.437], [3.714, 5.27, 11.927], [1.606, 0.698, 20.78], [1.97, 3.516, 8.472], [2.477, 3.417, 9.999], [10.328, 1.296, 8.649], [8.047, 4.34, 6.269], [5.474, 2.647, 9.276], [7.188, 3.207, 6.991], [5.518, 9.542, 5.961], [3.65, 1.974, 22.729], [0.15, 0.503, 24.122], [2.897, 8.201, 15.551], [7.146, 1.973, 22.734], [5.395, 4.461, 24.499], [5.401, 6.902, 24.55], [5.433, 8.6, 20.978], [5.402, 9.71, 24.495], [9.392, 10.334, 16.036], [6.866, 3.06, 18.9], [8.808, 8.672, 20.74], [2.831, 0.382, 17.4], [4.043, 2.471, 20.208], [0.264, 5.077, 20.578], [0.147, 4.501, 22.542], [0.144, 7.225, 22.737], [0.155, 9.752, 22.538], [1.795, 10.167, 15.788], [1.902, 9.708, 24.493], [3.618, 0.515, 20.912], [3.647, 4.502, 22.543], [3.485, 4.39, 20.316], [0.148, 1.976, 22.736], [7.326, 4.565, 20.08], [1.926, 8.548, 20.946], [3.648, 7.222, 22.739], [8.896, 4.461, 24.497], [8.967, 5.96, 20.448], [7.152, 7.221, 22.73], [0.319, 2.047, 20.075], [8.464, 7.249, 18.882], [2.035, 5.854, 20.365], [1.902, 1.649, 24.545], [3.651, 0.503, 24.12], [5.49, 1.65, 18.86], [8.894, 6.905, 24.557], [6.853, 8.312, 18.788], [3.219, 6.444, 16.186], [9.199, 3.307, 20.804], [3.654, 9.747, 22.538], [7.148, 5.755, 24.126], [8.896, 3.091, 23.024], [5.37, 5.056, 20.33], [3.903, -0.052, 19.092], [3.954, 9.189, 16.88], [6.887, 0.331, 18.503], [7.147, 0.505, 24.124], [8.898, 8.341, 23.022], [5.706, 0.789, 20.8], [1.896, 4.457, 24.498], [8.902, 9.714, 24.49], [7.549, 5.549, 18.397], [0.084, 9.022, 16.822], [1.897, 8.338, 23.021], [0.861, 7.777, 15.461], [4.368, 1.72, 17.157], [1.327, 9.8, 18.318], [5.396, 1.654, 24.552], [5.397, 3.093, 23.024], [5.401, 8.339, 23.023], [1.892, 6.9, 24.551], [7.148, 9.751, 22.541], [0.143, 5.753, 24.127], [6.949, 9.696, 20.319], [1.687, 3.393, 20.977], [1.899, 3.091, 23.022], [3.645, 5.753, 24.129], [3.502, 4.699, 13.391], [8.896, 1.654, 24.551], [7.149, 4.499, 22.542], [0.33, 9.411, 20.173], [9.658, 0.576, 19.628], [8.783, 7.639, 16.687], [10.332, 7.98, 18.687], [1.57, 1.956, 18.31], [8.359, 6.47, 15.237], [9.048, 1.643, 10.873], [5.125, 4.793, 11.24], [3.86, 7.608, 19.136], [6.821, 2.006, 15.155], [9.331, 2.488, 13.955], [1.076, 5.208, 14.39], [8.858, 4.793, 15.624], [6.576, 6.565, 15.208], [4.801, 4.437, 15.861], [6.563, 9.55, 16.211], [7.582, 2.374, 13.572], [8.902, 2.379, 17.042], [0.414, 0.41, 13.655], [7.326, 0.811, 12.447], [4.162, 8.425, 14.058]]}, "run_times": ["melt and quench of 2 cells with the learned potential PET-MAD, 64 runs (163 atoms): 2,093 to 5,482 s each on 4 vCPUs (AMD EPYC, Intel Xeon).", "r²SCAN relaxation, 128 runs (163 atoms): 359 to 2,235 s each on 16 vCPUs (AMD EPYC, Intel Xeon).", "HSE06 single point, 4 runs (163 atoms): 521 to 1,198 s each on 16 vCPUs (AMD EPYC, Intel Xeon)."]}